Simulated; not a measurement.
{"formula": "Cs4RbI5", "space_group": "Immm", "property": "refractive index and optical absorption", "method": {"name": "r²SCAN+rVV10 by independent particles, moved to HSE06's gap, without excitons, local fields, phonons or spin–orbit coupling", "program": "dft", "known_error": "In our tests on 54 crystals with direct gaps over 1.2 eV, it missed the refractive index measured below the gap by 3% on average, while Abbe numbers were about a quarter too high, and absorption near the edge was often only half the measured."}, "notes": ["The onsets rest on HSE06's gap, which is too narrow in such halides, and leave out excitons, which lower a real edge and so take back part of that error. In our tests on five, that gap lay from 1.5 eV under the measured edge of absorption to 0.3 above it.", "The remaining notes are on the crystal's structure and ground state.", "The gap of a halide in r²SCAN+rVV10 is typically 25 to 35% too narrow, by our tests.", "With spin–orbit coupling a gap in r²SCAN+rVV10 is usually too narrow, so it needn't be nearer the real one than the gap without."], "caution": "Some of these results are doubtful; see the notes after them.", "values": {"refractive_index_at_long_wavelengths": 1.7, "electronic_permittivity": 2.88, "refractive_index_at_589_nm": 1.73, "birefringence_at_long_wavelengths": 0.001, "birefringence_at_589_nm": 0.001, "abbe_number": 27, "onset_of_direct_absorption_at_1_per_μm_eV": 4.97, "onset_above_band_gap_eV": 0.02, "onset_of_direct_absorption_at_10_per_μm_eV": 5.43, "direct_absorption_at_589_nm_per_μm": 0, "efficiency_of_an_ideal_solar_cell_0.5_μm_thick_by_direct_absorption_percent": 0.0}, "structure": {"cell": {"a": 5.363, "b": 7.612, "c": 26.919}, "sites": [["Cs", "4i", 0, 0, 0.1965], ["Cs", "4i", 0, 0, 0.4], ["Rb", "2a", 0, 0, 0], ["I", "2d", 0.5, 0, 0.5], ["I", "4j", 0.5, 0, 0.0938], ["I", "4j", 0.5, 0, 0.2981]], "relaxed_in": "r²SCAN+rVV10", "starting_structure": "a calculated one from the Alexandria database"}, "ground_state": {"method": "r²SCAN+rVV10", "program": "dft", "energy_above_hull_meV_per_atom": 36, "magnetic_order": "none"}, "notes_on_the_results": {"notes": ["Every transition is moved up by 0.53 eV, which makes the least direct gap 4.95 eV, as in HSE06. That is also its band gap.", "The transition across r²SCAN+rVV10's least direct gap, at Γ, is allowed: its Kane energy 2|p|²/m is 6.83 eV, as a mean over polarisations (6.4 along a, 7.0 along b and 7.1 along c). That is summed over the 3 transitions within about 0.03 eV of the lowest.", "The polarisations' onsets lie close together: their spread, from where one reaches 1 per μm to where all do, is 0.01 eV.", "Up to 12 eV, the mean ε₂, smoothed by 0.1 eV, has peaks of 4.3 at 7.0 eV, 5.3 at 8.5 eV and 1.3 at 10.9 eV.", "Spin–orbit coupling, which is left out, narrows the least direct gap by 0.34 eV, and may move the onsets by as much."]}, "run_times": {"this_property": ["HSE06 single point with band energies (10 atoms, 15 k-points, bands at 6 k-points): 34 s on 16 vCPUs (Intel Xeon).", "r²SCAN+rVV10 single point with independent-particle optics (10 atoms, 36 k-points, 18-point k-mesh for the optics, 153 bands, k·p interpolation between the k-points): 1.9 min on 4 vCPUs (Intel Xeon).", "r²SCAN+rVV10 single point with independent-particle optics (10 atoms, 36 k-points, 1 k-point for the optics, 38 empty bands): 62 s on 4 vCPUs (Intel Xeon).", "Together these used 21 vCPU-minutes."]}}